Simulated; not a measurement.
{"series": "Core levels of the products of the adsorption of F2 on fluorinated crystalline oxides", "what_changes": "the oxide", "about": "These values are gathered from the members' own records, and the series may have further members that aren't given here. A pair of members is compared in the methods that have both. The methods disagree on it if two put it in opposite orders, each by more than any stated margin, and it's otherwise too close to tell if one is within that margin. Signs are counted likewise. A percentage is null where the mean size is within the margin. Agreement between methods doesn't show that they're right.", "quantities": [{"quantity": "F 1s binding energy from the clean face's vacuum level, in eV", "methods_and_checks": ["Plane-wave PAW DFT in VASP 6.6.1, as the difference of total energies with and without a core hole, corrected on a surface for the hole's periodic images. Each functional takes the same structure, which r²SCAN+rVV10 in our DFT code relaxed, mostly from a learned potential's proposal. Each element's binding energies are tied to one measured line, so the functionals' agreement on their size shows little, and it's their changes between members that test them. The runs have a frozen core, and on our test molecules r²SCAN's 2p shifts of Al, Si, P and S were on average 6 to 7% larger than all-electron PySCF's, by up to 0.6 eV, and some metals' were off by as large a share or more. A small shift whose initial- and final-state parts nearly cancel can be off by a larger one. A member with unlike atoms of an element gives the sort that its note names. Unless the quantity names an element, that atom can be of another element from one member to the next, as the one that binds comes first. Outside metals each face has its own zero, its vacuum level, so a change of binding energy between faces includes that of their potentials, and spectra wouldn't show it as it stands. Members can differ in their site and coverage, and their own records have the known errors."], "members": [{"member": "fluorinated wurtzite ZnO(10-10), with 11.9 F per nm²", "note": "1s of F, bonded to 2 Zn of the surface; its sort is unchecked against measurements", "r²SCAN": 691.44, "HSE06": 691.48, "PBEsol": 691.21}, {"member": "fluorinated monoclinic HfO₂(-111), with 18.3 F per nm²", "note": "1s of F, bonded to 2 Hf of the surface; its sort is unchecked against measurements", "r²SCAN": 692.68, "HSE06": 692.73, "PBEsol": 692.52}], "agreement": {"margin": 0.1, "all methods": {"on_each_member's_sign": {"agree": 2, "disagree": 0}, "on_each_pair's_order": {"agree": 1, "disagree": 0}}, "HSE06 against r²SCAN": {"on_each_member's_sign": {"agree": 2, "disagree": 0}, "on_each_pair's_order": {"agree": 1, "disagree": 0}, "mean_difference": 0.045, "mean_absolute_difference_as_percent_of_the_mean_size": 0.0, "mean_absolute_difference_in_changes_between_members_as_percent_of_their_mean_size": 0.8}, "PBEsol against r²SCAN": {"on_each_member's_sign": {"agree": 2, "disagree": 0}, "on_each_pair's_order": {"agree": 1, "disagree": 0}, "mean_difference": -0.195, "mean_absolute_difference_as_percent_of_the_mean_size": 0.0, "mean_absolute_difference_in_changes_between_members_as_percent_of_their_mean_size": 5.6}}}, {"quantity": "shift from free F2's F bonded to F, in eV", "methods_and_checks": ["Plane-wave PAW DFT in VASP 6.6.1, as the difference of total energies with and without a core hole, corrected on a surface for the hole's periodic images. Each functional takes the same structure, which r²SCAN+rVV10 in our DFT code relaxed, mostly from a learned potential's proposal. Each element's binding energies are tied to one measured line, so the functionals' agreement on their size shows little, and it's their changes between members that test them. The runs have a frozen core, and on our test molecules r²SCAN's 2p shifts of Al, Si, P and S were on average 6 to 7% larger than all-electron PySCF's, by up to 0.6 eV, and some metals' were off by as large a share or more. A small shift whose initial- and final-state parts nearly cancel can be off by a larger one. A member with unlike atoms of an element gives the sort that its note names. Unless the quantity names an element, that atom can be of another element from one member to the next, as the one that binds comes first. Outside metals each face has its own zero, its vacuum level, so a change of binding energy between faces includes that of their potentials, and spectra wouldn't show it as it stands. Members can differ in their site and coverage, and their own records have the known errors."], "members": [{"member": "fluorinated wurtzite ZnO(10-10), with 11.9 F per nm²", "note": "1s of F, bonded to 2 Zn of the surface; counted from free F2's F bonded to F; its sort is unchecked against measurements", "r²SCAN": -5.3, "HSE06": -5.25, "PBEsol": -5.63}, {"member": "fluorinated monoclinic HfO₂(-111), with 18.3 F per nm²", "note": "1s of F, bonded to 2 Hf of the surface; counted from free F2's F bonded to F; its sort is unchecked against measurements", "r²SCAN": -4.06, "HSE06": -4.01, "PBEsol": -4.32}], "agreement": {"margin": 0.1, "all methods": {"on_each_member's_sign": {"agree": 2, "disagree": 0}, "on_each_pair's_order": {"agree": 1, "disagree": 0}}, "HSE06 against r²SCAN": {"on_each_member's_sign": {"agree": 2, "disagree": 0}, "on_each_pair's_order": {"agree": 1, "disagree": 0}, "mean_difference": 0.05, "mean_absolute_difference_as_percent_of_the_mean_size": 1.1, "mean_absolute_difference_in_changes_between_members_as_percent_of_their_mean_size": 0.0}, "PBEsol against r²SCAN": {"on_each_member's_sign": {"agree": 2, "disagree": 0}, "on_each_pair's_order": {"agree": 1, "disagree": 0}, "mean_difference": -0.295, "mean_absolute_difference_as_percent_of_the_mean_size": 6.3, "mean_absolute_difference_in_changes_between_members_as_percent_of_their_mean_size": 5.6}}}, {"quantity": "shift from the substrate's own line, of a surface atom that the species has changed, in eV", "methods_and_checks": ["Plane-wave PAW DFT in VASP 6.6.1, as the difference of total energies with and without a core hole, corrected on a surface for the hole's periodic images. Each functional takes the same structure, which r²SCAN+rVV10 in our DFT code relaxed, mostly from a learned potential's proposal. Each element's binding energies are tied to one measured line, so the functionals' agreement on their size shows little, and it's their changes between members that test them. The runs have a frozen core, and on our test molecules r²SCAN's 2p shifts of Al, Si, P and S were on average 6 to 7% larger than all-electron PySCF's, by up to 0.6 eV, and some metals' were off by as large a share or more. A small shift whose initial- and final-state parts nearly cancel can be off by a larger one. A member with unlike atoms of an element gives the sort that its note names. Unless the quantity names an element, that atom can be of another element from one member to the next, as the one that binds comes first. Outside metals each face has its own zero, its vacuum level, so a change of binding energy between faces includes that of their potentials, and spectra wouldn't show it as it stands. Members can differ in their site and coverage, and their own records have the known errors."], "members": [{"member": "fluorinated wurtzite ZnO(10-10), with 11.9 F per nm²", "note": "2p3/2 of surface Zn bonded to O and 2 F, and to 2 F of the species; its sort is unchecked against measurements", "r²SCAN": 1.09, "HSE06": 1.15, "PBEsol": 0.92}, {"member": "fluorinated monoclinic HfO₂(-111), with 18.3 F per nm²", "note": "4f7/2 of surface Hf bonded to 5 F, and to F of the species; its sort is unchecked against measurements", "r²SCAN": 2.12, "HSE06": 2.19, "PBEsol": 2.03}], "agreement": {"margin": 0.1, "all methods": {"on_each_member's_sign": {"agree": 2, "disagree": 0}, "on_each_pair's_order": {"agree": 1, "disagree": 0}}, "HSE06 against r²SCAN": {"on_each_member's_sign": {"agree": 2, "disagree": 0}, "on_each_pair's_order": {"agree": 1, "disagree": 0}, "mean_difference": 0.065, "mean_absolute_difference_as_percent_of_the_mean_size": 4.0, "mean_absolute_difference_in_changes_between_members_as_percent_of_their_mean_size": 1.0}, "PBEsol against r²SCAN": {"on_each_member's_sign": {"agree": 2, "disagree": 0}, "on_each_pair's_order": {"agree": 1, "disagree": 0}, "mean_difference": -0.13, "mean_absolute_difference_as_percent_of_the_mean_size": 8.1, "mean_absolute_difference_in_changes_between_members_as_percent_of_their_mean_size": 7.8}}}]}